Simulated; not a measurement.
{"formula": "NaVTe2", "space_group": "C2/m", "property": "optical response and colour of a metal", "method": {"name": "r²SCAN+rVV10", "program": "dft", "known_error": "In our tests on 21 metals, its reflectance near 633 nm missed the measured one by 4 percentage points in the median, but by 19 to 28 in copper, TiN and AuAl₂, and in an earlier test by 38 in VN."}, "notes": ["The spectrum is that of independent particles, without local fields or spin–orbit coupling. The free electrons' damping isn't calculated, but taken as 0.1 eV. The transitions between bands are smeared by 0.1 eV, and their lifetimes, which would smooth peaks and dips, are left out.", "A reflectance is a flat surface's at normal incidence, and the colour is that of its mirror reflection in daylight. They and ε are means over polarisations. The film is free-standing and has that mean ε, and the sunlight is AM1.5G. The sphere is far smaller than the wavelength, and a value for a range is a mean over photon energy.", "These are the figures of the magnetic order that is given, and can change much with that order. The plasma energy and colour can be far off if the moments are false.", "The lowest plasmon is taken as the first energy at which ε₁ rises through zero with an ε₂ under 2, or under 5 if that zero is sharp. The strongest peak of energy loss can lie far higher. Over 8 eV ε₁ often grazes zero, so the plasmon can be many eV wide, and another zero could have counted. Its energy hasn't been tested against measurement.", "The remaining notes are on the crystal's structure and ground state.", "r²SCAN+rVV10 can give a metal moments that are too large, or that the real one lacks, and can choose the wrong order."], "caution": "The crystal's structure or ground state is in some doubt; see the notes after the results.", "values": {"unscreened_plasma_energy_of_free_electrons_eV": 1.52, "least_unscreened_plasma_energy_over_polarisations_eV": 0.56, "polarisation_of_plasmon_and_onset": "in the direction in which the crystal conducts best", "lowest_plasmon_eV": 16.14, "interband_onset_eV": null, "reflectance_percent": {"450 nm": 33, "550 nm": 32, "633 nm": 28, "650 nm": 29}, "permittivity_at_633_nm": {"ε1": 8.2, "ε2": 4.5}, "interband_ε2": {"0.5 eV": 5.0, "0.75 eV": 7.9, "1 eV": 11, "1.25 eV": 4.6, "1.5 eV": 3.4, "2 eV": 4.4, "3 eV": 6.7, "5 eV": 6.1}, "colour_CIELAB": {"L*": 62, "a*": -1, "b*": -3, "C*": 3}, "sunlight_absorbed_by_an_opaque_piece_percent": 69, "daylight_through_a_10_nm_film_percent": 53, "width_of_hyperbolic_range_eV": 0.0, "absorption_of_a_small_sphere_in_water_um2_per_um3": {"400 to 700 nm": 9.6, "700 to 1350 nm": 4.8}, "mean_interband_ε2_from_800_to_2500_nm": 6.6}, "structure": {"cell": {"a": 7.248, "b": 3.846, "c": 7.421, "beta": 90.29}, "sites": [["Na", "2a", 0, 0, 0], ["V", "2c", 0, 0, 0.5], ["Te", "4i", 0.3222, 0, 0.2908]], "relaxed_in": "r²SCAN+rVV10", "starting_structure": "a calculated one, made by putting other elements into a structure from the Materials Project or the Crystallography Open Database and relaxing it with the learned potential PET-OMat"}, "ground_state": {"method": "r²SCAN+rVV10", "program": "dft", "energy_above_hull_meV_per_atom": 0, "magnetic_order": "ferromagnetic", "kind_of_order_is_decided_in_this_method": false}, "notes_on_the_results": {"notes": ["The free electrons' plasma energy is 1.52 eV (2.1 along b, 1.5 at 7° from a and 0.6 nearly perpendicular to the ab plane). The plasmon is given for light polarised in the direction in which the crystal conducts best. That polarisation's ε₁ first rises through zero at 0.41 eV, but with an ε₂ of 12 that is too damped to count as a plasmon. The lowest zero that is sharp, or has little loss, is the plasmon at 16.14 eV.", "Up to 8 eV, the mean ε₂ of the transitions between bands has local peaks of 11 at 1.0 eV, 8.2 at 2.8 eV and 9.6 at 3.9 eV. For light polarised in the direction in which the crystal conducts best, the ε₂ of the transitions between bands is already over 1 at 0.3 eV, the lowest energy that is looked at, so no onset is given. A clear window, in which it stays under 1 just above the plasmon, is looked for only where the plasmon lies under 5 eV.", "At 633 nm, depending on the polarisation, the reflectance runs from 27 to 30%, a contrast of 4 points by the unrounded values.", "Between 0.5 and 5 eV, a small sphere of it in water absorbs with its most prominent peak at 1.35 eV, where its cross-section for each volume is 8.3 μm² per μm³ and ε is −1.4 + 5.8i for the polarisation that absorbs most. By 5 eV that cross-section has risen further, to 51. The sphere's plasmon needs ε₁ near −3.5 and a small ε₂.", "From 6.54 eV to 7.80 eV, ε₁ is negative for one polarisation and positive for another, and that is the widest of several such stretches. But to count as hyperbolic it has to be larger in size than ε₂ in both, and no such range is 0.05 eV wide. Within that stretch it comes nearest at 7.29 eV, where ε is −1.9 + 6.0i nearly perpendicular to the ab plane and 1.8 + 5.6i along b.", "The remaining notes are on the crystal's structure and ground state.", "The crystal's relaxation began in space group P-3m1 with 4 atoms in the primitive cell, and didn't keep that symmetry.", "The magnetic order is undecided, since the lowest states are too close to rank with confidence."]}, "run_times": {"this_property": ["r²SCAN+rVV10 single point with independent-particle optics (4 atoms, 2,160 k-points, 540-point k-mesh for the optics, 64 bands, k·p interpolation between the k-points, spin-polarised): 93 s on 16 vCPUs (Intel Xeon)."]}}